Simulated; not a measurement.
{"formula": "ScMo2Fe9", "space_group": "R-3m", "property": "magnetic moments under pressure", "method": {"name": "r²SCAN, from cells of slightly less and more volume with the shape and atoms relaxed, at 0 K", "program": "dft", "known_error": "In our tests of r²SCAN on three strongly magnetic metals, the net moment's fall with pressure was within 12% of the measured one in two of them, but three times too small in YFe₂, and in 29 crystals whose d ln m/d ln V was 1 or more, another meta-GGA found no magnetic order in half, and typically differed by a factor of two in the rest."}, "notes": ["The remaining notes are on the crystal's structure and ground state.", "r²SCAN puts the magnetic metals Cr, Fe and Co too low in energy beside many of their compounds, so one that has been made can seem unstable, most of all where that element is among its competing phases.", "r²SCAN can give a metal moments that are too large, or that the real one lacks, and can choose the wrong order."], "values": {"log_moment_slope_with_log_volume": 0.97, "hydrostatic_bulk_modulus_GPa": 166}, "structure": {"cell": {"a": 4.827, "c": 23.631}, "sites": [["Sc", "3a", 0, 0, 0], ["Mo", "6c", 0, 0, 0.1478], ["Fe", "3b", 0, 0, 0.5], ["Fe", "6c", 0, 0, 0.3332], ["Fe", "18h", 0.1655, 0.8345, 0.2481]], "relaxed_in": "r²SCAN", "starting_structure": "a calculated one from the Alexandria database"}, "ground_state": {"method": "r²SCAN", "program": "dft", "energy_above_hull_meV_per_atom": 127, "magnetic_order": "ferromagnetic"}, "notes_on_the_results": {"notes": ["With 2% less and more volume (steps of 0.02 in ln V), and the shape and atoms relaxed, in the same magnetic order, the pressure changes by +3.49 and −3.16 GPa, which is a bulk modulus of 166 GPa. Each 1% of volume changes a by 0.34% and c by 0.32%.", "The integral of the spin density's size, which is 2.19 μB per atom, changes by −1.95% when squeezed and by +1.95% when stretched, so d ln m/d ln V is 0.97. The net moment changes by −0.264 and +0.270 μB per formula unit."]}, "run_times": {"this_property": ["r²SCAN relaxation in a fixed cell, 5 runs (12 atoms, 500 k-points, spin-polarised): from 25 s to 35 s (both of those: 1 step) on 16 vCPUs (Intel Xeon), summing to 2.5 min."]}}